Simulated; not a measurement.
{"material": "amorphous Ta₅₁Si₁₉Al₁₅Ti₁₅ oxide", "nominal_atomic_percent": {"Al": 4.72, "O": 68.55, "Si": 5.97, "Ta": 16.04, "Ti": 4.72}, "how_its_cells_were_made": "The learned potential PET-MAD-S 1.6 cooled 6 melts of about 100 atoms (starting temperature 3900 to 4300 K) at 87 to 94 K/ps, with its pressure corrected to DFT's, to 45% of their starting temperature, and then to 300 K in a few ps. VASP, in r²SCAN+rVV10 without spin, then relaxed each glass's atoms and volume at 0 K. Springs kept the hot anions from pairing. So fast a quench leaves more disorder than a real glass has, and the composition may really crystallise or unmix.", "cell": "Number 1 of 6. One cell's values scatter about the glass's.", "atoms_in_the_cell": {"Al": 4, "O": 68, "Si": 6, "Ta": 16, "Ti": 5}, "structure": {"method": "A learned potential's quench, last relaxed in r²SCAN+rVV10 by our DFT code.", "cubic_cell_side_angstrom": 10.932, "positions_angstrom": {"Al": [[8.26, 9.44, 5.51], [6.32, 0.75, 5.88], [5.47, 2.27, 10.01], [5.79, 3.01, 1.9]], "O": [[0.42, 0.6, 0.51], [9.58, 3.63, 2.24], [8.31, 9.38, 0.75], [4.59, 1.38, 8.88], [2.58, 4.04, 8.33], [9.24, 1.22, 8.83], [0.92, 7.9, 9.99], [5.18, 9.82, 8.44], [4.16, 3.22, 2.49], [10.09, 0.8, 3.31], [10.92, 10.32, 9.45], [3.67, 8.2, 7.47], [5.66, 7.93, 2.3], [10.62, 2.79, 10.72], [6.16, 6.41, 9.94], [5.96, 7.35, 7.25], [1.32, 2.66, 2.28], [5.49, 10.09, 0.74], [6.92, 0.12, 2.74], [9.09, 2.83, 4.63], [7.22, 0.06, 9.82], [7.1, 2.82, 3.08], [1.93, 1.26, 9.06], [10.78, 9.02, 1.5], [0.77, 8.95, 7.14], [7.34, 5.66, 2.72], [2.86, 0.14, 6.63], [6.4, 4.22, 0.78], [7.26, 4.86, 5.12], [9.62, 6.92, 0.77], [3.19, 8.71, 5.08], [0.15, 2.8, 7.95], [7.5, 5.34, 7.97], [4.98, 4.53, 7.14], [6.96, 8.5, 9.25], [9.34, 7.07, 9.08], [0.23, 5.32, 9.87], [2.54, 9.63, 9.32], [6.92, 0.69, 7.58], [7.8, 0.25, 5.07], [9.72, 5.58, 4.22], [2.55, 9.87, 0.95], [8.73, 4.92, 10.42], [3.82, 6.22, 8.88], [3.28, 1.67, 4.46], [10.51, 4.77, 6.63], [8.33, 2.9, 7.05], [1.04, 7.05, 4.75], [2.75, 5.03, 3.95], [7.8, 9.37, 7.27], [5.86, 1.71, 0.67], [8.99, 7.32, 6.31], [6.83, 8.42, 4.96], [7.05, 2.78, 9.27], [1.02, 3.14, 4.97], [4.72, 6.85, 4.77], [9.86, 9.52, 4.86], [4.19, 8.08, 10.75], [4.87, 3.94, 9.69], [10.63, 0.9, 5.92], [5.12, 10.36, 5.63], [5.98, 2.42, 5.73], [8.55, 8.05, 2.9], [1.27, 6.31, 7.47], [8.66, 1.27, 1.35], [2.97, 7.59, 2.45], [4.03, 10.23, 3.1], [1.33, 10.57, 4.22]], "Si": [[9.8, 6.13, 10.32], [10.7, 10.85, 4.59], [9.31, 8.34, 1.51], [7.94, 1.86, 8.22], [6.86, 10.07, 8.52], [4.08, 4.68, 8.46]], "Ta": [[0.94, 9.57, 0.04], [2.82, 6.93, 4.12], [1.78, 8.05, 8.21], [3.31, 0.15, 8.4], [4.99, 7.8, 9.14], [3.14, 10.73, 4.7], [7.9, 7.21, 7.86], [0.8, 4.63, 8.23], [6.91, 4.74, 10.04], [10.41, 2.79, 5.93], [0.08, 1.28, 9.53], [4.19, 9.06, 1.57], [7.21, 10.93, 0.82], [2.6, 3.18, 3.53], [5.01, 8.35, 5.89], [10.49, 2.16, 1.57]], "Ti": [[8.12, 1.28, 3.4], [8.36, 4.41, 3.54], [6.66, 3.94, 6.46], [10.47, 6.38, 5.56], [6.93, 7.31, 3.34]]}}, "density": {"method": "The volume that VASP's r²SCAN+rVV10 gave after the learned potential's quench.", "known_error": "It was 4% from the measured density (root mean square) in 45 oxide glasses and dense films.", "g_per_cm3": 5.72}, "thermal_conductivity": {"method": "Calculated by the harmonic theory of Allen and Feldman, in r²SCAN+rVV10 without spin, by our plane-wave PAW DFT code. That relaxed the cell's atoms again at its volume, to 0.003 eV/Å, and found its force constants by perturbation theory, at 500 eV and Γ. They were interpolated to 4×4×4 wavevectors, with the long-ranged forces of the Born charges. A mode's diffusivity sums its couplings to the others by the heat flux, and we gave that sum's delta function a Gaussian's standard deviation of 1.2 meV, which is four spacings of the lower half of the modes. The modes have Bose–Einstein statistics, and the structure is frozen at every temperature. Anharmonicity, the long free paths of sound waves, any electrons' heat and a film's interfaces are left out.", "known_error": "It usually reads low, and it failed its check on films. For about 55 bulk oxide glasses at room temperature, it gave a median 0.8 of the measured value, and 0.65 to 1.1 for eight in ten. About a quarter of those were measured as diffusivities, which we multiplied by our own heat capacities. For 19 oxide and nitride films the median was 0.8 too, but that range was 0.5 to 1.6, and it predicted the changes between one laboratory's films no better than assuming none. In–Zn and In–Ga–Zn oxides read 0.45 to 0.75, and no oxide of Hf or Zr could be checked. Other temperatures are nearly unchecked, and the cold values can be much lower still, as Si₃N₄'s was at 100 K.", "at_300_k_w_per_m_k": 0.737, "along_x_y_and_z_at_300_k_w_per_m_k": [0.755, 0.768, 0.69], "by_temperature_w_per_m_k": {"100 K": 0.371, "150 K": 0.507, "200 K": 0.606, "250 K": 0.681, "300 K": 0.737, "400 K": 0.815, "500 K": 0.861, "600 K": 0.891}}, "dielectric_response": {"method": "Perturbation theory in r²SCAN+rVV10 by our DFT code, on a shifted 2×2×2 mesh, with the ions' part from the harmonic modes at Γ. One soft mode can dominate that part in a cell.", "known_error": "These weren't themselves checked against measurements. In 356 oxide cells both constants were a median 2% above those of a method in VASP, whose static constant erred by about 25% against measured oxides. That one was 1.6 to 1.8 times too high for five of nine films with much La or Zr, and only 0.4 to 0.6 of the four highest measured constants, those of Nb₂O₅, SrTa₂O₆, LaLuO₃ and a bismuth borate.", "electronic_dielectric_constant": 3.85, "static_dielectric_constant": 14.6, "mean_born_charges_e": {"Al": 3.2, "O": -2.29, "Si": 3.94, "Ta": 5.93, "Ti": 4.81}}, "run_times": ["r²SCAN+rVV10 relaxation, perturbation theory with a field and Allen–Feldman sums in our DFT code (99 atoms): 539 s on 16 vCPUs (AMD EPYC)."]}